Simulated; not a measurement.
{"formula": "Ba2Sn2S5", "space_group": "C2/m", "property": "orbital make-up of the electronic states", "method": {"name": "r²SCAN+rVV10, with Löwdin's projections of the states", "program": "our DFT code", "known_error": "In our tests on 61 crystals, our DFT code and VASP agreed within 0.05 eV on a centre and 1 point on a share nine times in ten, but another choice of orbitals often changes a share by 10 to 60% of itself, and typically moves a centre by 0.1 eV, or by 0.3 for an early metal's d and 0.7 for a metal's p."}, "notes": ["Our DFT code projects the states on free atoms' orbitals, made orthogonal by Löwdin's method, and our own script averages over energy, so counts and shares are approximate.", "A shell's centre is the mean energy of the middle 80% of its filled states, over all its element's atoms, and its marks are the means around their 10% and 90% points. Its count includes its share of the bonds, so a formally empty shell has one too.", "Energies are from the Fermi level, and states are counted down to −17 eV. A shell may have gaps between its marks, so its centre is a mean and needn't be a level. Weight in a distant band can pull a mark far out, and the centre too.", "Densities of states are of both spins, and are converged to about 5%, except beside narrow peaks and in dips. Those at the Fermi level are averaged over about 0.1 eV, so beside a steep edge they take in its tail.", "The rest of the states lies in shells that aren't named, such as most elements' outer s, or in no orbital, as between the atoms. Most metals' empty p shells aren't projected on, so their neighbours' counts and shares take in part of that weight.", "The empty d shell of Ba is projected on for the shares, and not for the counts.", "The d shell of Ba is wide enough to take in part of the neighbours' states, so its weight at the Fermi level can be too high.", "These states are calculated without spin–orbit coupling, which would split Ba 5p and Sn 5p."], "caution": "The crystal's structure or ground state is in some doubt; see the notes after the results.", "values": {"filled_shells": {"Ba 5p": {"electrons_per_atom": 6.0, "centre_eV": -13.54, "lower_mark_eV": -14.2, "upper_mark_eV": -12.6}, "Sn 5s": {"electrons_per_atom": 1.5, "centre_eV": -7.22, "lower_mark_eV": -13.6, "upper_mark_eV": -0.9}, "Sn 5p": {"electrons_per_atom": 1.9, "centre_eV": null, "lower_mark_eV": null, "upper_mark_eV": -2.2}, "S 3p": {"electrons_per_atom": 4.9, "centre_eV": -3.14, "lower_mark_eV": -5.8, "upper_mark_eV": -1.8}}, "states_at_the_fermi_level_per_eV_per_atom": 0.045, "mean_states_per_eV_per_atom_in_ranges_from_the_fermi_level": {"−1.5 to 0 eV": 0.15, "−0.3 to 0 eV": 0.12, "0 to 0.3 eV": 0.094, "0 to 1.5 eV": 0.15}, "shares_at_the_fermi_level_percent": {"S 3p": 44, "Sn 5s": 32, "Sn 5p": 11, "Ba 5d": 7, "the rest": 7}, "states_at_the_fermi_level_per_eV_per_atom_of_its_element": {"Ba 5d": 0.014, "Sn 5s": 0.065, "Sn 5p": 0.023, "S 3p": 0.036}}, "structure": {"cell": {"a": 14.063, "b": 5.562, "c": 7.125, "beta": 114.45}, "sites": [["Ba", "4i", 0.3924, 0, 0.6873], ["Sn", "4i", 0.1513, 0, 0.8757], ["S", "2a", 0, 0, 0], ["S", "4i", 0.1514, 0, 0.5348], ["S", "4i", 0.3473, 0, 0.1098]], "relaxed_in": "r²SCAN+rVV10", "starting_structure": "a calculated one from the Alexandria database"}, "ground_state": {"method": "r²SCAN+rVV10", "program": "our DFT code", "energy_above_hull_meV_per_atom": 115, "magnetic_order": "none"}, "notes_on_the_results": {"notes": ["Part of Sn 5p lies far down, among the s bands, which pull its lower mark down to −13.7 eV, and can pull its centre too, which comes out at −6.18 eV, so neither is given as a value.", "Within 1.5 eV of the Fermi level the density of states, per eV and atom and averaged over about 0.1 eV, is highest (0.33) at −1.15 eV. It stays above half of that from −1.33 to −0.93 eV. Within 1.5 eV of the Fermi level it is lowest (0.041) at +0.05 eV.", "The remaining notes are on the crystal's structure and ground state.", "The ground state's bands, in r²SCAN+rVV10, touch or overlap only slightly, and that functional can close a real gap."]}, "run_times": {"this_property": ["Our DFT code, r²SCAN+rVV10 single point with density of states, 2 runs (9 atoms, 180 k-points, 1,690-point k-mesh for the density of states): 34 to 40 s each on 16 vCPUs (AMD EPYC).", "Of these, the runs added for the analysis of the shells (methods run: r²SCAN+rVV10) used 11 vCPU-minutes.", "Of these, the runs added for the analysis of the Fermi level (methods run: r²SCAN+rVV10) used 9.1 vCPU-minutes.", "A calculation may also rest on runs that weren't added for it."]}}